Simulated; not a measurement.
{"formula": "CeYS3", "space_group": "Pnma", "property": "band gap", "method": {"name": "HSE06, without phonons or spin–orbit coupling", "program": "dft", "known_error": "We have no test on such magnets, and in our tests on 44 magnetic insulators of 3d metals HSE06 missed the measured gap by 0.7 eV on average."}, "notes": ["The least direct gap is taken within one spin.", "Coordinates of k are in the reciprocal axes of the conventional cell.", "The remaining notes are on the crystal's structure and ground state.", "r²SCAN leaves the 4f electron of trivalent Ce at the Fermi level, which can make an insulator a metal. A partly filled 4f shell has several states in r²SCAN, and a calculation can end in one that is up to 0.1 eV per atom above the lowest.", "r²SCAN can choose the wrong magnetic order, or give one to a crystal that really has none."], "caution": "The crystal's structure or ground state is in some doubt; see the notes after the results.", "values": {"band_gap_eV": 1.55, "gap_type": "indirect, but nearly direct", "valence_top_at": "zone-boundary point k = (0.5, 0, 0)", "conduction_bottom_at": "Γ", "least_direct_gap_eV": 1.57, "least_direct_gap_at": "Γ"}, "structure": {"cell": {"a": 7.431, "b": 4.015, "c": 15.41}, "sites": [["Ce", "4c", 0.1431, 0.25, 0.2008], ["Y", "4c", 0.2693, 0.25, 0.9563], ["S", "4c", 0.0123, 0.25, 0.3954], ["S", "4c", 0.1501, 0.25, 0.7839], ["S", "4c", 0.3731, 0.25, 0.5619]], "relaxed_in": "r²SCAN", "starting_structure": "a calculated one from the Alexandria database"}, "ground_state": {"method": "r²SCAN", "program": "dft", "energy_above_hull_meV_per_atom": 5, "band_gap_eV": 0.17, "magnetic_order": "ferromagnetic", "kind_of_order_is_decided_in_this_method": false}, "notes_on_the_results": {"notes": ["Both edges belong to the majority spin.", "The remaining notes are on the crystal's structure and ground state.", "The magnetic order is undecided, since the lowest states are too close to rank with confidence.", "A distortion to a lower symmetry shifts atoms by up to 0.02 Å, which is averaged out in the structure that is given."]}, "run_times": {"this_property": ["HSE06 single point with band energies (20 atoms, 20 k-points, bands at 6 k-points, spin-polarised): 43 min on 16 vCPUs (Intel Xeon)."]}}